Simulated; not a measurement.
{"formula": "CaCuSb", "space_group": "P6_3/mmc", "property": "point defect", "of": {"defect": "interstitial Cu"}, "method": {"name": "r²SCAN supercell at one k-point, searched from several starting structures in PBEsol, corrected for its size, and set against HSE06's band edges", "program": "VASP 6.6.1, with our DFT code for the band edges and the permittivity, and pydefect 0.10.1 for the correction", "known_error": "This sort of defect wasn't checked systematically, but donors' levels deeper than 0.1 eV were 0.4 eV from measured ones on average, and anion vacancies' 0.6 eV; formation energies were 0.5 eV off for Schottky and Frenkel pairs, nearly all in halides, and a like calculation of neutral oxygen vacancies was 0.8 eV off; those tests had no host whose gap r²SCAN closes."}, "notes": ["Charges from +3 to −1 were calculated, in a supercell of 48 atoms whose images lie 11.3 Å apart. There, at one mean-value k-point, away from Γ, VASP relaxed nine defect structures with PBEsol, and then, with r²SCAN, the best at each charge that the defect held. A relaxation stops, often at its first step in the second functional, once it is predicted to gain under 4 meV more in the first or 8 meV in the second, and that gain is counted. One that runs out of steps may have up to 50 meV left. The size correction (after Kumagai and Oba) uses a static permittivity of 18 to 24 by axis, from our DFT code's perturbation theory with r²SCAN. That functional gives this crystal next to no gap, so the permittivity is a rough one, from a coarse k-mesh that avoids the points of high symmetry, and with the response to a field in HSE06.", "Where Cu has a partly filled d or f shell, its levels are less sure, since r²SCAN misplaces such a shell."], "caution": "Some of these results are doubtful; see the notes after them.", "structure": {"cell": {"a": 4.432, "c": 8.241}, "sites": [["Ca", "2a", 0, 0, 0], ["Cu", "2c", "1/3", "2/3", 0.25], ["Sb", "2d", "1/3", "2/3", 0.75]], "relaxed_in": "r²SCAN", "starting_structure": "a measured one from the Crystallography Open Database"}, "values": {"host_band_gap_eV": 0.29, "stable_charges": [1, 0], "transition_levels": [{"charges": "+1/0", "above_valence_band_eV": 0.28, "below_conduction_band_eV": 0.01, "kind": "shallow donor"}], "formation_energy_with_fermi_level_at_valence_band_top_eV": {"+1": 1.46, "0": 1.74}, "formation_energy_with_fermi_level_in_mid_gap_eV": 1.6, "growth_for_these_energies": {"favours_the_defect": "most", "chemical_potentials_from_elements_at_0_K_eV": {"Cu": 0.0}, "in_equilibrium_with": ["elemental Cu"]}, "opposite_growth": {"chemical_potentials_from_elements_at_0_K_eV": {"Cu": -0.18}, "in_equilibrium_with": ["solid CaSb (structure by analogy)"], "adds_to_formation_energy_eV": 0.18}}, "ground_state": {"method": "r²SCAN", "program": "our DFT code", "energy_above_hull_meV_per_atom": 0, "magnetic_order": "none"}, "notes_on_the_results": {"notes": ["Aligned by the mean electrostatic potential, HSE06's valence-band top lies 0.22 eV below r²SCAN's, and its conduction-band bottom 0.09 eV above r²SCAN's, whose bands overlap by 0.01 eV with the supercell's settings. Since its bands meet or nearly do, r²SCAN's edges needn't be the same states as HSE06's, so whatever rests on them is rough. Spin–orbit coupling is left out, and may narrow that gap by up to a few tenths of an eV. Unless it is said below, a deep level stays put while those edges move, so its depth changes by that edge's shift.", "The level (+1/0) is shallow: no deeper state of its electron was found by a search that began in PBEsol, and a hydrogen-like model with a calculated band mass of 0.32 free-electron masses binds it by roughly 0.012 eV.", "At a charge of +1, it has 1 Cu at 2.39 Å, 4 Sb at 2.71 to 2.76 Å and 3 Ca at 2.88 Å, and one Cu atom has moved 1.2 Å away from it.", "Only its likeliest places were calculated, so a lower one may have been missed. With so narrow a gap in r²SCAN the bands are far from parabolic, so the band mass is rough, and so is a shallow level's depth. Only the nearest neighbours are listed, so longer bonds may be left out.", "The remaining notes are on the crystal's structure and ground state.", "The ground state's bands, in r²SCAN, touch or overlap only slightly, and that functional can close a real gap.", "Spin–orbit coupling takes the ground state's density of states at the Fermi level from 0.02 to 0.06 per eV per atom."]}, "run_times": {"this_property": ["Our DFT code, r²SCAN single point (6 atoms, 75 k-points): 5 s on 4 vCPUs (AMD EPYC).", "Our DFT code, HSE06 single point with band energies (6 atoms, 144 k-points, bands at 1 k-point): 30 s on 16 vCPUs (AMD EPYC).", "Our DFT code, r²SCAN single point with band energies (6 atoms, 196 k-points, bands at 4 k-points): 7 s on 4 vCPUs (AMD EPYC).", "Our DFT code, r²SCAN DFPT permittivity and Born charges with their ground state, stopped by an error (6 atoms, 75 k-points): 73 s on 16 vCPUs (AMD EPYC).", "Our DFT code, HSE06 DFPT permittivity and Born charges with their ground state (6 atoms, 75 k-points): 12 min on 16 vCPUs (AMD EPYC).", "Our DFT code, r²SCAN DFPT Γ-point phonons with their ground state (6 atoms, 75 k-points): 8.6 min on 4 vCPUs (AMD EPYC).", "pydefect, finite-size charge corrections, 9 runs: 2 s each on 4 vCPUs (AMD EPYC), summing to 18 s.", "Its runs, timed or not, include those on the perfect crystal, and any on an element, but not those behind its hull of competing phases."]}}